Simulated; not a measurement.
{"series": "A molecule parts over two of the surface's atoms (the proton's relay: none; the surface: amorphous InGaZnO₄ with 6.9 OH per nm²; the atoms to which its halves are drawn: In and OH)", "what_changes": "the etchant", "about": "These values are gathered from the members' own records, and the series may have further members that aren't given here. A pair of members is compared in the methods that have both. The methods disagree on it if two put it in opposite orders, each by more than any stated margin, and it's otherwise too close to tell if one is within that margin. Signs are counted likewise. A percentage is null where the mean size is within the margin. Agreement between methods doesn't show that they're right.", "quantities": [{"quantity": "the adsorption energy, in eV", "methods_and_checks": ["Plane-wave PAW DFT on slabs in the DFT code, with no zero-point terms. A learned potential proposed the structures, r²SCAN+rVV10 converged them, and any other method is a single point on those. This sort of step hasn't been checked against measurements. Where 17 saddles from the same search were set against experiments, mostly for small molecules on silicon and metals, r²SCAN+rVV10's energy from the gas was off by 0.38 eV on average (70% of their mean size), and too low in 16. RPBE has no dispersion term, so can put a state that dispersion binds, as it does a large adsorbed molecule, far too high. The methods' agreement is therefore also counted without it."], "members": [{"member": "HBr", "note": "Its own record lists a doubt.", "r²SCAN+rVV10": -0.47, "HSE06-D3(BJ)": -0.5, "rev-vdW-DF2": -0.42, "RPBE": 0.03, "ωB97M-V": -0.36}, {"member": "HCl", "note": "Its own record lists a doubt.", "r²SCAN+rVV10": -0.48, "HSE06-D3(BJ)": -0.47, "rev-vdW-DF2": -0.43, "RPBE": -0.03, "ωB97M-V": -0.38}, {"member": "HF", "note": "Its own record lists a doubt. Its path starts with one bond already parted, for which no saddle was located. Its path starts after some of the surface's atoms have changed their bonds, whose barrier wasn't calculated.", "r²SCAN+rVV10": -0.97, "HSE06-D3(BJ)": -0.94, "rev-vdW-DF2": -0.93, "RPBE": -0.67, "ωB97M-V": -0.83}, {"member": "HI", "note": "Its own record lists a doubt.", "r²SCAN+rVV10": -0.48, "HSE06-D3(BJ)": -0.55, "rev-vdW-DF2": -0.39, "RPBE": 0.16, "ωB97M-V": -0.44}], "agreement": {"margin": 0.03, "all methods but RPBE": {"on_each_member's_sign": {"agree": 4, "disagree": 0}, "on_each_pair's_order": {"agree": 3, "disagree": 1, "too_close_to_tell": 2}}, "all methods": {"on_each_member's_sign": {"agree": 1, "disagree": 1, "too_close_to_tell": 2}, "on_each_pair's_order": {"agree": 3, "disagree": 2, "too_close_to_tell": 1}}, "HSE06-D3(BJ) against r²SCAN+rVV10": {"on_each_member's_sign": {"agree": 4, "disagree": 0}, "on_each_pair's_order": {"agree": 3, "disagree": 0, "too_close_to_tell": 3}, "mean_difference": -0.015, "mean_absolute_difference_as_percent_of_the_mean_size": 5.8, "mean_absolute_difference_in_changes_between_members_as_percent_of_their_mean_size": 22.7}, "rev-vdW-DF2 against r²SCAN+rVV10": {"on_each_member's_sign": {"agree": 4, "disagree": 0}, "on_each_pair's_order": {"agree": 3, "disagree": 0, "too_close_to_tell": 3}, "mean_difference": 0.0575, "mean_absolute_difference_as_percent_of_the_mean_size": 9.6, "mean_absolute_difference_in_changes_between_members_as_percent_of_their_mean_size": 10.0}, "ωB97M-V against r²SCAN+rVV10": {"on_each_member's_sign": {"agree": 4, "disagree": 0}, "on_each_pair's_order": {"agree": 3, "disagree": 0, "too_close_to_tell": 3}, "mean_difference": 0.0975, "mean_absolute_difference_as_percent_of_the_mean_size": 16.2, "mean_absolute_difference_in_changes_between_members_as_percent_of_their_mean_size": 20.7}, "RPBE against r²SCAN+rVV10": {"on_each_member's_sign": {"agree": 1, "disagree": 1, "too_close_to_tell": 2}, "on_each_pair's_order": {"agree": 3, "disagree": 0, "too_close_to_tell": 3}, "mean_difference": 0.472, "mean_absolute_difference_as_percent_of_the_mean_size": 78.8, "mean_absolute_difference_in_changes_between_members_as_percent_of_their_mean_size": 71.3}}}, {"quantity": "the reaction energy, in eV", "methods_and_checks": ["Plane-wave PAW DFT on slabs in the DFT code, with no zero-point terms. A learned potential proposed the structures, r²SCAN+rVV10 converged them, and any other method is a single point on those. This sort of step hasn't been checked against measurements. Where 17 saddles from the same search were set against experiments, mostly for small molecules on silicon and metals, r²SCAN+rVV10's energy from the gas was off by 0.38 eV on average (70% of their mean size), and too low in 16. RPBE has no dispersion term, so can put a state that dispersion binds, as it does a large adsorbed molecule, far too high. The methods' agreement is therefore also counted without it."], "members": [{"member": "HBr", "note": "Its own record lists a doubt.", "r²SCAN+rVV10": -1.26, "HSE06-D3(BJ)": -1.42, "rev-vdW-DF2": -1.16, "RPBE": -1.04, "ωB97M-V": -1.28}, {"member": "HCl", "note": "Its own record lists a doubt.", "r²SCAN+rVV10": -1.05, "HSE06-D3(BJ)": -1.16, "rev-vdW-DF2": -0.97, "RPBE": -0.91, "ωB97M-V": -1.07}, {"member": "HF", "note": "Its own record lists a doubt. Its path starts after some of the surface's atoms have changed their bonds, whose barrier wasn't calculated.", "r²SCAN+rVV10": -0.44, "HSE06-D3(BJ)": -0.45, "rev-vdW-DF2": -0.46, "RPBE": -0.63, "ωB97M-V": -0.44}, {"member": "HI", "note": "Its own record lists a doubt. It's to the lowest product found. The path's own is -1.20 eV in r²SCAN+rVV10.", "r²SCAN+rVV10": -1.37, "HSE06-D3(BJ)": -1.59, "rev-vdW-DF2": -1.26, "RPBE": -1.09, "ωB97M-V": -1.39}], "agreement": {"margin": 0.03, "all methods but RPBE": {"on_each_member's_sign": {"agree": 4, "disagree": 0}, "on_each_pair's_order": {"agree": 6, "disagree": 0}}, "all methods": {"on_each_member's_sign": {"agree": 4, "disagree": 0}, "on_each_pair's_order": {"agree": 6, "disagree": 0}}, "HSE06-D3(BJ) against r²SCAN+rVV10": {"on_each_member's_sign": {"agree": 4, "disagree": 0}, "on_each_pair's_order": {"agree": 6, "disagree": 0}, "mean_difference": -0.125, "mean_absolute_difference_as_percent_of_the_mean_size": 12.1, "mean_absolute_difference_in_changes_between_members_as_percent_of_their_mean_size": 22.7}, "rev-vdW-DF2 against r²SCAN+rVV10": {"on_each_member's_sign": {"agree": 4, "disagree": 0}, "on_each_pair's_order": {"agree": 6, "disagree": 0}, "mean_difference": 0.0675, "mean_absolute_difference_as_percent_of_the_mean_size": 7.5, "mean_absolute_difference_in_changes_between_members_as_percent_of_their_mean_size": 13.7}, "ωB97M-V against r²SCAN+rVV10": {"on_each_member's_sign": {"agree": 4, "disagree": 0}, "on_each_pair's_order": {"agree": 6, "disagree": 0}, "mean_difference": -0.015, "mean_absolute_difference_as_percent_of_the_mean_size": 1.5, "mean_absolute_difference_in_changes_between_members_as_percent_of_their_mean_size": 2.0}, "RPBE against r²SCAN+rVV10": {"on_each_member's_sign": {"agree": 4, "disagree": 0}, "on_each_pair's_order": {"agree": 6, "disagree": 0}, "mean_difference": 0.113, "mean_absolute_difference_as_percent_of_the_mean_size": 20.1, "mean_absolute_difference_in_changes_between_members_as_percent_of_their_mean_size": 49.7}}}]}